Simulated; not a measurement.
{"formula": "YMg2Ga4", "space_group": "C2/c", "property": "Bader charges", "method": {"name": "r²SCAN, with Bader's analysis of the density", "program": "our DFT code", "known_error": "In our tests on over 100 crystals, our DFT code's and VASP's mean charges of an element differed by 0.01 e in the median, and by about 0.3 e at most, in perchlorates, where our DFT code's match a calculation with all the electrons."}, "notes": ["A Bader charge is not an oxidation state: in a salt it's usually smaller, and in an alloy it also counts how the atoms share the space.", "Our own script averages the atoms' charges, and gives any maximum of the density on a bond between two like atoms of a non-metal or metalloid to those atoms.", "Electrons between the atoms, as in an electride, count as an atom's unless the density has a maximum there."], "caution": "The crystal's structure or ground state is in some doubt; see the notes after the results.", "structure": {"cell": {"a": 16.4, "b": 5.83, "c": 5.962, "beta": 101.18}, "sites": [["Y", "4e", 0, 0.2325, 0.25], ["Mg", "8f", 0.1958, 0.5194, 0.0861], ["Ga", "8f", 0.0758, 0.2743, 0.7874], ["Ga", "8f", 0.1569, -0.0089, 0.5869]], "relaxed_in": "r²SCAN", "starting_structure": "a calculated one from the Alexandria database"}, "values": {"mean_charges_e": {"Y": 1.64, "Mg": 1.52, "Ga": -1.17}, "mean_basin_volumes_Å3": {"Y": 17.2, "Mg": 7.1, "Ga": 27.1}}, "ground_state": {"method": "r²SCAN", "program": "our DFT code", "energy_above_hull_meV_per_atom": 42, "magnetic_order": "none"}, "notes_on_the_results": {"notes": ["The remaining notes are on the crystal's structure and ground state.", "The crystal's relaxation moved far from the starting structure."]}, "run_times": {"this_property": ["Our DFT code, r²SCAN single point with Bader charges (14 atoms, 378 k-points): 24 s on 16 vCPUs (AMD EPYC)."]}}